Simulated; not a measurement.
{"series": "SiHN(C(CH3)(NCH3))(CH3)* → SiN(C(CH3)(NCH3))(CH3)* + H*, on the clean faces of conductors", "what_changes": "the face", "about": "These values are gathered from the members' own records, and the series may have further members that aren't given here. A pair of members is compared in the methods that have both. The methods disagree on it if two put it in opposite orders, each by more than any stated margin, and it's otherwise too close to tell if one is within that margin. Signs are counted likewise. A percentage is null where the mean size is within the margin. Agreement between methods doesn't show that they're right.", "quantities": [{"quantity": "the reaction's energy, in eV", "methods_and_checks": ["Plane-wave PAW DFT. rev-vdW-DF2 made the structures and vibrations, from starts that learned potentials proposed, and r²SCAN+rVV10, optB88-vdW and RPBE are single points on those structures. optB88-vdW is close kin to rev-vdW-DF2, so their agreement shows little, and RPBE has no dispersion, so it binds large fragments too weakly. A star marks what is adsorbed. Each fragment is alone in its cell on a clean face, where a film that grows is crowded and rough. Energies are electronic, with no zero-point energy unless they say so. Against 9 binding energies of H, O and small molecules on Ru, Rh and Ir, derived from measurements, the mean absolute error was 0.33 eV (29% of the mean size) in rev-vdW-DF2, 0.49 (43%) in r²SCAN+rVV10, 0.33 (29%) in optB88-vdW and 0.29 (25%) in RPBE. In rev-vdW-DF2, all of them were too strong. RPBE's error is mostly that of NH₃ and two alkanes, which it binds too weakly or not at all. In rev-vdW-DF2, 7 differences between them of over 0.2 eV (0.61 on average) were 25% off, and 100% had the right sign. So rev-vdW-DF2 missed our pass mark (0.2 eV and 25%, with differences under 50% off and 85% right in sign). Trends between faces are barely tested. No measured case had a halogen, a precursor or a large ligand, or was on Mo or a compound."], "members": [{"member": "Co(0001)", "rev-vdW-DF2": -0.17, "r²SCAN+rVV10": -0.38, "optB88-vdW": -0.14, "RPBE": -0.6}, {"member": "CoSi(100)", "rev-vdW-DF2": 0.22, "r²SCAN+rVV10": 0.33, "optB88-vdW": 0.26, "RPBE": 0.37}, {"member": "CoSi₂(110)", "rev-vdW-DF2": -0.4, "r²SCAN+rVV10": -0.59, "optB88-vdW": -0.19, "RPBE": -0.9}, {"member": "CoSi₂(111)", "rev-vdW-DF2": -0.38, "r²SCAN+rVV10": -0.6, "optB88-vdW": -0.21, "RPBE": -0.77}, {"member": "CsCl-type RuSi(110)", "rev-vdW-DF2": 0.33, "r²SCAN+rVV10": 0.35, "optB88-vdW": 0.4, "RPBE": 0.35}, {"member": "Cu(111)", "rev-vdW-DF2": 0.01, "r²SCAN+rVV10": -0.07, "optB88-vdW": 0.08, "RPBE": -0.2}, {"member": "Ir(111)", "rev-vdW-DF2": 0.07, "r²SCAN+rVV10": 0.02, "optB88-vdW": 0.08, "RPBE": -0.26}, {"member": "IrSi(011)", "rev-vdW-DF2": -0.03, "r²SCAN+rVV10": -0.05, "optB88-vdW": 0.05, "RPBE": -0.25}, {"member": "MnP-type RhSi(011)", "rev-vdW-DF2": 0.01, "r²SCAN+rVV10": 0.04, "optB88-vdW": -0.02, "RPBE": -0.29}, {"member": "Ni(111)", "rev-vdW-DF2": -0.32, "r²SCAN+rVV10": -0.19, "optB88-vdW": -0.28, "RPBE": -0.69}, {"member": "NiSi(010)", "rev-vdW-DF2": -0.22, "r²SCAN+rVV10": -0.26, "optB88-vdW": -0.16, "RPBE": -0.75}, {"member": "NiSi(111)", "note": "SiHN(C(CH3)(NCH3))(CH3)* moves an atom of the slab by 1.09 Å, so it doesn't simply lie on the face as that was cut.", "rev-vdW-DF2": -0.7, "r²SCAN+rVV10": -0.86, "optB88-vdW": -0.64, "RPBE": -1.15}, {"member": "NiSi₂(111)", "rev-vdW-DF2": 0.05, "r²SCAN+rVV10": -0.01, "optB88-vdW": 0.06, "RPBE": -0.19}, {"member": "Rh(111)", "rev-vdW-DF2": -0.19, "r²SCAN+rVV10": -0.25, "optB88-vdW": -0.14, "RPBE": -0.51}, {"member": "Ru(0001)", "rev-vdW-DF2": -0.16, "r²SCAN+rVV10": -0.19, "optB88-vdW": -0.08, "RPBE": -0.07}, {"member": "Ru(10-11)", "rev-vdW-DF2": -0.54, "r²SCAN+rVV10": -0.62, "optB88-vdW": -0.45, "RPBE": -0.48}, {"member": "Ru(10-15)", "rev-vdW-DF2": -0.54, "r²SCAN+rVV10": -0.64, "optB88-vdW": -0.63, "RPBE": -1.18}, {"member": "ScSi(010)", "rev-vdW-DF2": -0.18, "r²SCAN+rVV10": -0.21, "optB88-vdW": -0.21, "RPBE": -0.23}, {"member": "δ-Ni₂Si(100)", "note": "SiN(C(CH3)(NCH3))(CH3)* moves an atom of the slab by 0.8 Å, so it doesn't simply lie on the face as that was cut.", "rev-vdW-DF2": 0.05, "r²SCAN+rVV10": 0.31, "optB88-vdW": -0.01, "RPBE": -0.26}], "agreement": {"margin": 0.05, "all methods but RPBE": {"on_each_member's_sign": {"agree": 13, "disagree": 1, "too_close_to_tell": 5}, "on_each_pair's_order": {"agree": 124, "disagree": 12, "too_close_to_tell": 35}}, "all methods": {"on_each_member's_sign": {"agree": 13, "disagree": 4, "too_close_to_tell": 2}, "on_each_pair's_order": {"agree": 108, "disagree": 27, "too_close_to_tell": 36}}, "r²SCAN+rVV10 against rev-vdW-DF2": {"on_each_member's_sign": {"agree": 13, "disagree": 0, "too_close_to_tell": 6}, "on_each_pair's_order": {"agree": 136, "disagree": 3, "too_close_to_tell": 32}, "mean_difference": -0.0411, "mean_absolute_difference_as_percent_of_the_mean_size": 41.1, "mean_absolute_difference_in_changes_between_members_as_percent_of_their_mean_size": 42.3}, "optB88-vdW against rev-vdW-DF2": {"on_each_member's_sign": {"agree": 14, "disagree": 0, "too_close_to_tell": 5}, "on_each_pair's_order": {"agree": 137, "disagree": 3, "too_close_to_tell": 31}, "mean_difference": 0.0453, "mean_absolute_difference_as_percent_of_the_mean_size": 28.0, "mean_absolute_difference_in_changes_between_members_as_percent_of_their_mean_size": 25.4}, "RPBE against rev-vdW-DF2": {"on_each_member's_sign": {"agree": 13, "disagree": 1, "too_close_to_tell": 5}, "on_each_pair's_order": {"agree": 124, "disagree": 14, "too_close_to_tell": 33}, "mean_difference": -0.262, "mean_absolute_difference_as_percent_of_the_mean_size": 122.8, "mean_absolute_difference_in_changes_between_members_as_percent_of_their_mean_size": 82.3}}}, {"quantity": "the barrier, as the rise from the reactants to the highest of them, the top and the products, in eV", "methods_and_checks": ["Plane-wave PAW DFT. rev-vdW-DF2 made the structures and vibrations, from starts that learned potentials proposed, and r²SCAN+rVV10, optB88-vdW and RPBE are single points on those structures. optB88-vdW is close kin to rev-vdW-DF2, so their agreement shows little, and RPBE has no dispersion, so it binds large fragments too weakly. A star marks what is adsorbed. Each fragment is alone in its cell on a clean face, where a film that grows is crowded and rough. Energies are electronic, with no zero-point energy unless they say so. Against 15 barriers of small molecules on Ru, Rh, Ir and NiAl, derived from measurements (three are those of functionals that match molecular beams, one of them RPBE), the mean absolute error was 0.41 eV (46% of the mean size) in rev-vdW-DF2, 0.50 (55%) in r²SCAN+rVV10, 0.35 (39%) in optB88-vdW and 0.16 (18%) in RPBE. On average rev-vdW-DF2 put the 7 from the gas 0.56 eV (77%) too low, the 5 splittings on the surface 0.29 eV (31%) too low and the 3 recombinations 0.28 eV (22%) too high. In rev-vdW-DF2, 29 differences between them of over 0.2 eV (0.87 on average) were 58% off, and 86% had the right sign. So rev-vdW-DF2 missed our pass mark (0.2 eV and 25%, with differences under 50% off and 85% right in sign). RPBE met it. Trends between faces are barely tested. No measured case had a halogen, a precursor or a large ligand, or was on Mo or a silicide."]}]}